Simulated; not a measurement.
{"material": "amorphous Fe₆₆B₁₈Hf₁₆", "nominal_atomic_percent": {"B": 18.0, "Fe": 66.0, "Hf": 16.0}, "how_its_cells_were_made": "The learned potential PET-OMat-S 1.0 cooled 4 melts of about 100 atoms (starting temperature 3600 to 3800 K) at 100 to 110 K/ps, with its pressure corrected to DFT's, to 45% of their starting temperature, and then to 300 K in a few ps. VASP, in r²SCAN at one k-point, with collinear spin from a ferromagnetic start, then relaxed each glass's atoms and volume at 0 K. So fast a quench leaves more disorder than a real glass has, and the composition may really crystallise or unmix.", "cell": "Number 4 of 4. One cell's values scatter about the glass's.", "atoms_in_the_cell": {"B": 18, "Fe": 66, "Hf": 16}, "structure": {"method": "A learned potential's quench, relaxed in r²SCAN by VASP.", "cubic_cell_side_angstrom": 10.655, "positions_angstrom": {"B": [[4.71, 7.43, 3.78], [3.79, 4.26, 1.8], [5.04, 10.14, 5.67], [3.11, 2.03, 10.56], [1.09, 10.17, 6.85], [6.3, 10.19, 6.82], [7.33, 1.28, 10.17], [0.54, 6.41, 5.94], [2.09, 6.03, 0.35], [3.92, 4.72, 5.89], [4.12, 7.49, 7.61], [1.83, 7.31, 5.13], [8.3, 9.43, 8.96], [8.65, 7.8, 8.27], [6.58, 4.16, 3.88], [10.35, 0.44, 1.5], [9.23, 6.67, 1.34], [3.39, 8.3, 9.05]], "Fe": [[6.13, 8.48, 1.29], [6.13, 0.11, 8.8], [1.33, 7.59, 9.46], [4.48, 3.53, 7.61], [8.12, 9.28, 6.92], [7.28, 6.56, 0.78], [0.64, 9.61, 0.29], [1.98, 5.2, 4.83], [8.68, 4.79, 2.26], [5.98, 2.2, 3.13], [3.49, 6.24, 9.37], [6.98, 2.9, 5.83], [9.1, 7.26, 6.07], [9.99, 2.52, 1.28], [5.24, 1.36, 0.04], [7.27, 9.99, 0.02], [4.82, 3.03, 5.0], [9.4, 8.2, 10.23], [1.22, 0.71, 4.91], [6.06, 5.16, 5.67], [7.9, 3.91, 7.79], [3.68, 1.27, 8.71], [10.42, 3.03, 9.56], [2.16, 3.15, 8.86], [8.24, 3.04, 10.34], [5.02, 5.75, 7.6], [7.97, 1.23, 1.63], [2.06, 5.36, 2.33], [1.09, 5.16, 9.46], [2.99, 0.14, 0.93], [5.75, 0.1, 1.95], [6.15, 5.06, 9.51], [9.83, 0.78, 3.5], [0.51, 7.3, 1.08], [0.36, 8.64, 5.6], [10.35, 9.41, 8.23], [8.26, 2.78, 3.47], [6.21, 2.67, 8.94], [10.64, 4.95, 1.03], [2.86, 3.28, 3.46], [4.58, 9.58, 10.33], [4.46, 9.51, 7.69], [3.79, 6.68, 5.6], [2.99, 0.15, 6.53], [2.4, 5.59, 7.29], [5.26, 1.36, 6.72], [2.13, 8.21, 7.17], [0.56, 1.35, 7.75], [2.7, 8.24, 0.56], [1.47, 1.41, 2.36], [4.01, 2.28, 1.74], [4.52, 5.13, 3.64], [5.89, 9.19, 3.69], [3.97, 9.04, 2.38], [9.42, 0.4, 10.23], [9.85, 10.63, 5.93], [9.56, 2.28, 5.68], [7.53, 6.17, 7.42], [10.56, 6.94, 7.83], [1.14, 1.26, 10.37], [2.08, 10.01, 8.89], [8.8, 8.91, 4.49], [1.84, 3.43, 0.88], [2.71, 7.25, 3.28], [3.42, 8.9, 5.01], [4.02, 3.97, 10.26]], "Hf": [[0.26, 3.45, 3.61], [6.26, 7.83, 9.15], [7.06, 6.66, 3.29], [8.98, 5.63, 9.68], [6.29, 3.95, 1.33], [7.26, 0.49, 4.74], [10.46, 6.7, 3.54], [4.55, 6.44, 1.16], [8.31, 1.18, 7.8], [1.18, 9.45, 2.98], [6.07, 7.92, 5.96], [3.82, 0.66, 3.91], [2.4, 2.73, 6.16], [8.63, 4.84, 5.11], [10.62, 4.29, 7.22], [8.79, 9.13, 1.96]]}}, "density": {"method": "The volume that VASP's r²SCAN gave after the learned potential's quench.", "known_error": "Against 31 measured amorphous metals it was 3% high on average, and its root-mean-square error in a change was 9%.", "g_per_cm3": 9.25}}